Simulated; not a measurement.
{"formula": "SrAl4Se7", "space_group": "Pmn2_1", "property": "relaxed structure and formation energy", "method": {"name": "r²SCAN+rVV10", "program": "dft"}, "notes": ["A learned potential took the relaxation's first steps, and DFT finished it. No distortion of lower symmetry was looked for, except any that an order of spins or orbitals brings, so the crystal may be unstable against one.", "The hull is built from a list of measured and predicted phases of these elements, in the same method. Most of those were relaxed by a learned potential and then loosely by DFT, which in a few left the potential's cell as it was.", "A label such as Al1 counts that element's sites, in the structure's order.", "The formation energy is relative to fcc Sr (ferromagnetic in r²SCAN+rVV10, unlike the real metal; the moments lower that metal by about 8 meV per Sr atom), fcc Al and trigonal Se.", "Our list of phases has no other structure of this formula, so none was compared.", "The gap in r²SCAN+rVV10 is typically 20 to 30% too narrow, by our tests."], "values": {"formation_energy_eV_per_atom": -1.222, "energy_above_hull_meV_per_atom": 49, "cohesive_energy_eV_per_atom": 4.21, "band_gap_eV": 3.06, "gap_is_direct": false, "least_direct_gap_eV": 3.08, "density_g_per_cm3": 3.95, "volume_Å3_per_atom": 26.19, "magnetic_order": "none", "dimensions_of_bonding": 3, "is_polar": true, "nearest_neighbours_Å": {"Al–Se": 2.35, "Sr–Se": 3.19}, "neighbours": {"Sr": "8 Se (5 at 3.19 to 3.37 and 3 at 3.87 to 3.93 Å) and 2 Al at 3.95 Å [4 more Se at 4.25 to 4.28 Å]", "Al1 and Al2": "4 Se at 2.35 to 2.44 Å [AlSe₄ tetrahedron, angles 103 to 126°]", "Se1": "2 Al at 2.37 Å (104° apart) and 2 Sr at 3.19 and 3.93 Å", "Se2 and Se3": "2 Al at 2.35 to 2.38 Å (105 to 107° apart) and 1 Sr at 3.27 to 3.37 Å", "Se4": "3 Al (1 at 2.43 and 2 at 2.44 Å) and 1 Sr at 3.87 Å"}, "shortest_distances_of_other_pairs_Å": {"Al–Al": 3.73}, "lowest_mixture_of_other_formulas": [{"formula": "SrAl2Se4", "space_group": "Cccm", "share_of_atoms": 0.583, "formation_energy_eV_per_atom": -1.468, "structure_is_from": "the Materials Project"}, {"formula": "Al2Se3", "space_group": "Pnma", "share_of_atoms": 0.417, "formation_energy_eV_per_atom": -0.996, "structure_is_by_analogy": true}], "energy_above_that_mixture_meV_per_atom": 49}, "structure": {"cell": {"a": 15.519, "b": 6.508, "c": 6.223}, "sites": [["Sr", "2a", 0, 0.1107, 0], ["Al", "4b", 0.1204, 0.6606, 0.3004], ["Al", "4b", 0.249, 0.1765, 0.3142], ["Se", "2a", 0, 0.847, 0.432], ["Se", "4b", 0.1141, 0.3128, 0.4097], ["Se", "4b", 0.1154, 0.6981, 0.9207], ["Se", "4b", 0.2457, 0.182, 0.9219]], "relaxed_in": "r²SCAN+rVV10", "before_relaxation": {"source": "a calculated one from the Alexandria database", "space_group": "Pmn2_1", "cell": {"a": 15.84, "b": 6.632, "c": 6.398}, "sites": [["Sr", "2a", 0, 0.1008, 0], ["Al", "4b", 0.121, 0.6577, 0.2606], ["Al", "4b", 0.2497, 0.1706, 0.276], ["Se", "2a", 0, 0.8297, 0.4009], ["Se", "4b", 0.1163, 0.3112, 0.3658], ["Se", "4b", 0.1157, 0.7117, 0.8891], ["Se", "4b", 0.2487, 0.1832, 0.8888]]}}, "notes_on_the_results": {"notes": ["Through its 8 Se, Sr shares edges with 6 Al, and corners with 2 Sr and 6 Al. Through its 4 Se, Al1 shares an edge with 1 Sr, and corners with 3 Sr and 5 Al (Al–Se–Al 104 to 107°). Through its 4 Se, Al2 shares edges with 2 Sr, and corners with 6 Al (Al–Se–Al 105 to 107°).", "The Al₂Se₃ in the mixture lies 5 meV per atom below a measured form, which is in space group Cc (COD 2310488).", "No moments survive from a start with parallel spins.", "The band gap is indirect, from the zone-boundary point k = (0.5, 0, 0) to Γ. At their nearest, the two edges' k-points lie 0.20 Å⁻¹ apart. The least direct gap lies at Γ. Here k is in the reciprocal axes of the conventional cell."], "on_the_method": {"known_error": "On compounds with a large volume per atom in our tests, it missed measured formation enthalpies by 0.06 eV per atom and volumes by 1.7% on average. Its competing phases and elements may have used any of our builds. Put on one zero, their energies agreed within 0.13 meV per atom in nine of ten, but about one magnetic run in fifty ended in another state."}}, "run_times": {"relaxation_and_ground_state": ["The learned potential PET-MAD, first guess at the structure, which DFT may not use (24 atoms): 11 s on 4 vCPUs (Intel Xeon).", "r²SCAN+rVV10 single point, 2 runs (24 atoms): 15 s (18 k-points, spin-polarised) and 19 s (60 k-points) on 16 vCPUs (AMD EPYC).", "r²SCAN+rVV10 relaxation (24 atoms, 18 k-points, 6 steps): 18 s on 16 vCPUs (AMD EPYC).", "r²SCAN+rVV10 single point with band energies, 2 runs (24 atoms, 18 k-points): 20 s (bands at 19 k-points) and 25 s (bands at 36 k-points) on 16 vCPUs (AMD EPYC).", "Together these used 27 vCPU-minutes."]}}